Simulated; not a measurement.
{"subject": "Segregation of C in place of Si to the coincidence interface of tetragonal WSi2(110) with N-terminated TiN(111)", "series": ["Guests in place of Si at the coincidence interface of tetragonal WSi2(110) with N-terminated TiN(111), in which the guest changes", "C in place of Si at the interfaces of WSi2 (C11b), in which the other material or the faces that meet changes"], "method": "Plane-wave PAW r²SCAN, at a cutoff of 510 eV, with no spin–orbit coupling, zero-point energy or entropy. The periodic cell has 141 sites and one guest for every 0.71 nm² of the interface, 9.0 Å from its images. Its size is fixed, and its second interface, whose atoms are held, is 14.3 Å away across the WSi2. The learned potential PET-MAD proposed forms at the interface from 72 starts. r²SCAN relaxed 7 of those forms, mostly the likeliest to be lowest. The perfect crystal, in a cell of 81 sites, was searched likewise. Throughout, the perfect crystal included, the guest replaces one Si atom. It may prefer another sort of site, which isn't compared here. A guest beside a vacancy wasn't tried, and a large one may lie lower there. Nor was it tried on the sites of the TiN or inside that, where it may lie lower. Relaxations ran to 0.015 eV/Å, looser than the program's default, on 6 k-points with a Gaussian smearing of 0.25 eV. Each energy is a single point on 35 k-points, at a smearing of 0.15 eV, with a search for lower electronic states, extrapolated to no smearing. In those the program solves a few k-points and interpolates to the rest, which isn't its default, and the search's trials take a coarser mesh. The other cells' meshes are about as dense. The other methods are such single points on r²SCAN's lowest structures, scaled to their own volume of WSi2: PBEsol (480 eV, lengths × 0.9988) and RPBE (480 eV, lengths × 1.011). Neighbours are an element's atoms up to 1.25 times as far as its nearest. A segregation energy is a form's energy less that of the guest's lowest form in the perfect crystal, so a negative one means that the interface binds it. The perfect crystal's lowest form was also relaxed in r²SCAN in a cell of 432 sites. That changes its lowest energy by -0.02 eV in r²SCAN, -0.01 eV in PBEsol and -0.01 eV in RPBE, and the segregation energies count from there. Whether the guest would dissolve or precipitate isn't tested.", "known_errors": "In our tests on 6 cases at interfaces, twice the area moved the lowest segregation energy by 0.04 eV on average (8% of the mean size, and at most 0.11 eV), and the change in the work of separation by 0.07 eV on average (8% of the mean size, and at most 0.18 eV). Harder searches on other potentials found a form over 0.05 eV lower, in the bulk or at the interface, in none of 20 random cases, and on the faces in 4 of 20. None of those tests had a compound wire or SiO2. In MoSi2 and WSi2 a defect's energy can converge slowly with the cell's size. So a weak binding's sign may differ at a lower coverage. ", "lab_check": "Too few measurements could be compared to pass or fail our segregation energies at interfaces. Against the only one, a loosely measured enthalpy at Al's interface with Al₂O₃, r²SCAN bound the guest too weakly, by 57% of the measured size.", "clean_interface": {"method": "r²SCAN", "surface_cells_of_wire_and_partner": [4, 9], "angle_between_their_shortest_lattice_vectors_deg": 0.2, "wire_strain_percent": 0, "partner_principal_strains_percent": [1.2, 0.4], "wire_thickness_A": 14.3, "partner_thickness_A": 9.5, "wire_atoms_in_a_full_layer": 12, "wire_atoms_added_at_the_interface": 6, "wires_outer_layers": [{"atoms": 6, "spacing_from_the_partners_first_layer_A": 1.13}, {"atoms": 12, "spacing_from_the_partners_first_layer_A": 3.4}], "pairs_across_the_interface": {"Si-N": {"shortest_A": 1.7, "within_2.18_A": {"pairs_per_nm2": 12.7, "mean_A": 1.81}}, "Si-Ti": {"shortest_A": 2.63, "within_3.25_A": {"pairs_per_nm2": 14.1, "mean_A": 2.88}}, "W-N": {"shortest_A": 2.03, "within_2.8_A": {"pairs_per_nm2": 8.5, "mean_A": 2.15}}, "W-Ti": {"shortest_A": 2.76, "within_3.86_A": {"pairs_per_nm2": 8.5, "mean_A": 2.94}}}, "work_of_separation_J_m2": 3.21, "parted_face": "The faces keep the interface's own arrangement or number of atoms, so they aren't both perfect.", "work_of_adhesion_against_a_perfect_face_J_m2": 2.51, "work_of_parting_one_layer_within_the_wire_J_m2": 4.5, "found_by": "learned potentials' searches over translations and the number of the wire's formula units, with the lowest forms relaxed in r²SCAN. The orientation and termination were chosen, and the interface was kept sharp."}, "in_the_perfect_crystal": [{"form": "in place of Si", "r²SCAN": {"site_without_the_guest": {"neighbours": "9 Si at a mean 2.88 Å and 5 W at a mean 2.61 Å", "Voronoi_volume_A3": 13.4}, "guest_off_that_site_A": 0.56, "guest_to_neighbours_A": {"Si": [2.09], "W": [2.33, 2.33, 2.33, 2.33]}, "guest_Voronoi_volume_A3": 12.6, "largest_move_of_the_host_A": 0.07, "guest_Bader_charge_e": -1.31}}], "at_the_interface": [{"form": "in place of Si, on the plane", "such_places_per_nm2": 1.41, "r²SCAN": {"site_without_the_guest": {"neighbours": "1 N at a mean 1.70 Å", "Voronoi_volume_A3": 16.1}, "guest_off_that_site_A": 0.85, "guest_to_neighbours_A": {"N": [1.24]}, "guest_Voronoi_volume_A3": 15.7, "largest_move_of_the_host_A": 0.25, "guest_Bader_charge_e": 0.49, "segregation_energy_eV": -2.77}}, {"form": "in place of Si, on the plane", "such_places_per_nm2": 1.41, "r²SCAN": {"site_without_the_guest": {"neighbours": "2 N at a mean 1.77 Å", "Voronoi_volume_A3": 13.5}, "guest_off_that_site_A": 0.87, "guest_to_neighbours_A": {"N": [1.25]}, "guest_Voronoi_volume_A3": 13.1, "largest_move_of_the_host_A": 0.3, "guest_Bader_charge_e": 0.38, "segregation_energy_eV": -2.04}}, {"form": "off its site, 1.0 Å from the plane, with one Si site left empty 1.8 Å away", "such_places_per_nm2": 1.41, "r²SCAN": {"site_without_the_guest": {"neighbours": "5 Si at a mean 2.68 Å and 4 W at a mean 2.62 Å", "Voronoi_volume_A3": 16.0}, "guest_off_that_site_A": 1.84, "guest_to_neighbours_A": {"Si": [1.82, 1.86], "W": [2.25, 2.47, 2.63]}, "guest_Voronoi_volume_A3": 13.9, "largest_move_of_the_host_A": 1.05, "guest_Bader_charge_e": -2.13, "segregation_energy_eV": -1.77}}, {"form": "in place of Si, 1.5 Å from the plane", "such_places_per_nm2": 1.41, "r²SCAN": {"site_without_the_guest": {"neighbours": "5 W at a mean 2.60 Å and 4 Si at a mean 2.65 Å", "Voronoi_volume_A3": 15.0}, "guest_off_that_site_A": 0.95, "guest_to_neighbours_A": {"Si": [1.91], "W": [2.03, 2.26, 2.33]}, "guest_Voronoi_volume_A3": 14.4, "largest_move_of_the_host_A": 0.37, "guest_Bader_charge_e": -1.56, "segregation_energy_eV": -1.57}}, {"form": "off its site, 1.2 Å from the plane, with one Si site (the tightest) left empty 2.7 Å away", "such_places_per_nm2": 1.41, "r²SCAN": {"site_without_the_guest": {"neighbours": "3 N at a mean 1.84 Å and 3 W at a mean 2.76 Å", "Voronoi_volume_A3": 11.8}, "guest_off_that_site_A": 2.74, "guest_to_neighbours_A": {"Si": [1.82, 1.82], "W": [2.15, 2.41, 2.42]}, "guest_Voronoi_volume_A3": 12.6, "largest_move_of_the_host_A": 0.52, "guest_Bader_charge_e": -2.25, "segregation_energy_eV": -1.49}}, {"form": "in place of Si, 2.0 Å from the plane", "such_places_per_nm2": 1.41, "r²SCAN": {"site_without_the_guest": {"neighbours": "5 W at a mean 2.60 Å and 5 Si at a mean 2.61 Å", "Voronoi_volume_A3": 13.5}, "guest_off_that_site_A": 0.95, "guest_to_neighbours_A": {"Si": [1.93], "W": [2.05, 2.17, 2.31, 2.35]}, "guest_Voronoi_volume_A3": 12.1, "largest_move_of_the_host_A": 0.28, "guest_Bader_charge_e": -1.78, "segregation_energy_eV": -0.88}}, {"form": "in place of Si, 2.1 Å from the plane (the roomiest site)", "such_places_per_nm2": 1.41, "r²SCAN": {"site_without_the_guest": {"neighbours": "4 Si at a mean 2.58 Å and 4 W at a mean 2.62 Å", "Voronoi_volume_A3": 16.8}, "guest_off_that_site_A": 0.92, "guest_to_neighbours_A": {"Si": [1.88], "W": [2.09, 2.11, 2.34]}, "guest_Voronoi_volume_A3": 15.4, "largest_move_of_the_host_A": 0.27, "guest_Bader_charge_e": -1.63, "segregation_energy_eV": -0.85}}], "lowest_form": {"segregation_energy_eV": {"r²SCAN": -2.77, "PBEsol": -2.64, "RPBE": -2.79}, "agreement": "The methods agree on the sign. In r²SCAN, PBEsol and RPBE the interface binds the guest. They span 0.15 eV, or 5% of the largest."}, "cohesion": {"method": "The cell is parted between its two materials by 13 Å of vacuum, with a dipole correction, and relaxed. The change in the work of separation is the guest's energy on the faces less that in its lowest form at the interface (Rice and Wang's measure), so a positive one strengthens it and a negative one embrittles it. This is ideal brittle parting, with no plasticity, and it matters only as far as the guest gathers there. r²SCAN relaxed 7 of the potential's forms on the faces. The two materials stay joined at the cell's second interface.", "lab_check": "This sort missed its lab check, of the sign of a guest's effect on adhesion. With the guest in the lowest form that counted on either face, r²SCAN (in some cases r²SCAN+rVV10) had the right sign in 12 of 13 cases where it lowers a measured adhesion, and in 6 of 11 where it raises one (3 of 11 before we found values on oxides' faces unsound, and stopped counting them). With the guest kept on the wire's face those were 9 of 13 and 9 of 11. Most of the measurements are loose, and a bare face can be far more reactive than a real one.", "doubts": ["Some of these results are doubtful; see the notes after them."], "with_the_guest_on_the_face_of_the_wire": {"form": "in place of Si, 0.4 Å beneath the outermost plane of the face of WSi2, though open to the vacuum", "r²SCAN": {"site_without_the_guest": {"neighbours": "3 W at a mean 2.50 Å"}, "guest_off_that_site_A": 0.64, "guest_to_neighbours_A": {"W": [1.97, 2.01, 2.15]}, "largest_move_of_the_host_A": 0.24, "guest_Bader_charge_e": -1.22, "change_in_work_function_eV": 0.04, "segregation_energy_eV": -2.98}, "change_in_work_of_separation_eV_per_guest": {"r²SCAN": -0.21, "PBEsol": -0.22, "RPBE": -0.07}}, "with_the_guest_on_the_face_of_the_other_material": {"form": "0.6 Å beyond the outermost plane of the face of TiN, with one Si site left empty on the other face", "r²SCAN": {"site_without_the_guest": {"neighbours": "2 W at a mean 2.52 Å and 4 Si at a mean 2.66 Å"}, "guest_to_neighbours_A": {"N": [1.24, 1.24]}, "largest_move_of_the_host_A": 0.5, "guest_Bader_charge_e": 1.57, "change_in_work_function_eV": -0.88}}, "notes_on_the_results": {"doubts": ["So its faces are metastable, and the value of a guest that disturbs them is unsure by up to about 0.8 eV."]}}, "structure": {"about": "The lowest form at the interface, relaxed in r²SCAN, in Å, from the guest outwards. The interface is normal to z.", "cell": [[9.029, 0.0, 0.0], [4.46, 7.851, 0.0], [0.211, 0.855, 23.809]], "atoms": "C 0.00 0.00 0.00; N -0.03 -0.12 1.23; W 0.03 0.13 -1.99; Ti -0.03 1.76 2.44; Ti 1.56 -1.08 2.44; Si -2.15 -1.20 -1.94; Ti -1.63 -1.06 2.48; Si 2.23 -1.14 -1.98; Si 0.10 -2.54 -1.96; Si -2.20 1.43 -1.98; Si 0.02 2.68 -1.95; N 1.55 2.57 1.45; N 3.08 -0.11 1.33; Si 2.31 1.43 -1.98; N -1.68 2.58 1.45; N -3.17 -0.03 1.32; N 1.60 -2.84 1.36; N -1.58 -2.88 1.36; W -3.18 -1.83 0.25; W 3.26 -1.87 0.14; N 1.42 0.73 3.71; N -1.56 0.74 3.70; N -0.03 -1.86 3.69; Ti 2.89 1.58 2.63; Ti -3.01 1.57 2.58; Si 2.76 3.39 0.42; Ti -0.02 -3.57 2.60; Si -1.06 -0.56 -4.26; Si 4.40 0.73 0.40; Si 1.19 0.76 -4.27; W 1.21 -1.86 -4.24; W -2.13 -3.87 -1.98; W -1.08 2.06 -4.26; Ti -0.04 -0.13 4.89; W 4.54 0.12 -1.96; W 2.34 -3.86 -2.03; N 4.25 2.42 1.13; N -0.05 3.32 3.82; N 2.95 -1.85 3.81; N -3.00 -1.86 3.82; Ti -4.53 -1.03 2.66; Si -1.04 -3.18 -4.22; Ti -3.09 -3.60 2.62; Si -3.33 0.74 -4.22; Si -4.39 -2.63 -1.91; Si 3.46 -0.56 -4.21; N -4.51 -2.81 1.49; Si 1.18 3.37 -4.22; Si 4.56 2.69 -2.02; W -3.31 -1.87 -4.21; Ti 1.44 2.49 5.01; Ti 2.94 -0.13 4.97; Ti -1.60 2.49 5.01; W 3.44 2.05 -4.28; N 2.95 3.35 3.80; Ti 1.45 -2.75 4.99; Ti -3.07 -0.12 5.02; Ti -1.53 -2.75 5.01; N 4.47 0.76 3.81; N -0.07 1.59 6.19; N 1.43 -1.00 6.20; N -1.54 -1.01 6.21; W 0.07 0.10 -6.53; Si -2.19 -1.22 -6.52; Si 0.10 -2.51 -6.54; Si -2.19 1.41 -6.52; Si 2.33 -1.22 -6.53; N 2.94 1.60 6.21; Si 0.05 2.71 -6.52; Si 2.33 1.41 -6.53; N -3.08 1.61 6.25; Ti 4.47 2.48 5.03; N -0.03 -3.62 6.22; Ti -4.52 -2.76 5.02; Ti -5.95 -3.59 2.68; Si 6.56 3.63 0.33; Ti 1.43 0.72 7.44; Ti -1.60 0.75 7.43; Si -5.55 -3.17 -4.25; Ti -0.04 -1.88 7.46; N -4.56 -1.01 6.21; N 5.93 3.35 3.77; N -3.03 -3.62 6.25; W -2.16 -3.82 -6.51; Si 5.68 3.37 -4.26; W 2.35 -3.82 -6.52; W 4.59 0.09 -6.52; Ti 2.95 -1.89 7.41; Ti -0.11 3.34 7.50; Si -4.42 -2.51 -6.52; Ti -3.05 -1.86 7.58; Si 4.56 2.71 -6.54; N -0.05 -0.13 8.66; Ti 4.47 0.76 7.46; Ti 2.94 3.34 7.54; Si -1.03 -0.55 -8.83; N 1.41 2.35 8.49; Si 1.19 0.74 -8.82; N -1.54 2.50 8.52; N -3.05 -0.16 8.51; N -1.45 -2.70 8.55; N 2.93 -0.14 8.60; W 1.22 -1.86 -8.81; W -1.07 2.06 -8.79; N 1.47 -2.73 8.66; N -6.05 -3.62 6.21; Si -1.03 -3.17 -8.79; Si -3.34 0.74 -8.80; Si 3.47 -0.56 -8.81; Si 1.20 3.38 -8.79; W -3.30 -1.87 -8.79; W 3.44 2.07 -8.79; N 4.42 2.50 8.53; N -4.68 -2.70 8.49; Ti 5.93 3.33 7.45; W 1.46 -0.98 10.15; Si -0.80 0.29 10.31; Si 1.44 1.80 10.23; Si -0.92 -2.37 10.29; Si -5.56 -3.17 -8.82; Si 3.65 0.28 10.27; W -0.89 2.89 10.52; W -3.07 -0.92 10.56; Si 5.71 3.38 -8.83; W 0.08 0.09 -11.09; Si -3.08 1.62 10.67; Si 0.04 2.71 -11.01; Si -2.17 1.42 -11.04; Si -2.16 -1.22 -11.07; Si 2.34 1.39 -11.09; Si 0.12 -2.50 -11.15; Si 2.32 -1.22 -11.22; W 3.74 2.88 10.55; Si 1.39 4.22 10.72; Si -5.14 -2.39 10.22; W -2.14 -3.82 -11.02; W 4.58 0.10 -11.02; W 2.35 -3.82 -11.10; Si -4.43 -2.49 -11.09; Si 4.57 2.73 -11.08; Si 5.92 4.27 10.32"}, "run_times": ["relaxations with the learned potential PET-MAD, which propose the guest's sites, 3 runs (81 to 141 atoms): 90 to 399 s each on 16 vCPUs (AMD EPYC, Intel Xeon).", "r²SCAN relaxation, 29 runs (81 to 141 atoms): 43 to 2,048 s each on 8 vCPUs (AMD EPYC, AMD EPYC 9755, Intel Xeon).", "r²SCAN single point, with a search for lower electronic states, in the DFT code, 4 runs (81 atoms): 179 to 464 s each on 8 vCPUs (AMD EPYC, Intel Xeon).", "PBEsol stresses of the perfect crystal, for its lattice, in the DFT code (3 atoms): 22 s on 16 vCPUs (AMD EPYC).", "PBEsol single point, with a search for lower electronic states, in the DFT code, 4 runs (81 atoms): 135 to 263 s each on 8 vCPUs (AMD EPYC, Intel Xeon).", "RPBE stresses of the perfect crystal, for its lattice, in the DFT code (3 atoms): 25 s on 16 vCPUs (AMD EPYC).", "RPBE single point, with a search for lower electronic states, in the DFT code, 4 runs (81 atoms): 102 to 252 s each on 8 vCPUs (AMD EPYC, Intel Xeon).", "r²SCAN single point, with a search for lower electronic states, in the DFT code, 9 runs (141 atoms): 464 to 1,022 s each on 16 vCPUs (AMD EPYC, Intel Xeon).", "PBEsol single point, with a search for lower electronic states, in the DFT code (141 atoms): 375 s on 16 vCPUs (AMD EPYC 9755).", "PBEsol single point, with a search for lower electronic states, in the DFT code, 2 runs (141 atoms): 27 to 34 s each on one H200.", "RPBE single point, with a search for lower electronic states, in the DFT code (141 atoms): 283 s on 16 vCPUs (AMD EPYC).", "RPBE single point, with a search for lower electronic states, in the DFT code, 2 runs (141 atoms): 31 to 38 s each on one H200.", "r²SCAN single point, with a search for lower electronic states, in the DFT code (141 atoms): 55 s on one H200.", "r²SCAN single point, with a search for lower electronic states, in the DFT code, 4 runs (141 to 432 atoms): 59 to 77 s each on one H100.", "PBEsol single point, with a search for lower electronic states, in the DFT code, 5 runs (141 to 432 atoms): 23 to 34 s each on one H100.", "RPBE single point, with a search for lower electronic states, in the DFT code, 5 runs (141 to 432 atoms): 26 to 39 s each on one H100.", "r²SCAN relaxation (432 atoms): 22 s on one H100."]}